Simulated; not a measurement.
{"title": "HF replacing OCH₃ on (*O)₃Si(OCH₃), with a second HF as the proton's relay, on α-cristobalite SiO₂(101) with 4.9 OCH₃ per nm²", "sort": "exchange of an end group", "process": "chemical etching, by neutral molecules or atoms in a vacuum, with no ions, light or solvent", "equation": "(*O)₃Si(OCH₃) + HF(g) + HF(g) → (*O)₃SiF + CH₃OH(g) + HF(g)", "notation": "A star marks an atom that is bound to the rest of the solid, a dot a dangling bond, and (g) one molecule or atom in the gas.", "surface": "α-cristobalite SiO₂(101) with 4.9 OCH₃ per nm².", "molecules": ["HF, hydrogen fluoride"], "series": [{"series": "A molecule breaks one of a surface atom's bonds (the etchant: HF; the surface: α-cristobalite SiO₂(101) with 4.9 OCH₃ per nm²; the site: 1; the bond: to OCH₃; the atom's end groups: (OCH₃); the atom's bonds to the solid: 3)", "what_changes": "the proton's relay", "here": "HF"}], "method": {"slab": "The slab was cut from the bulk crystal, with two sheets of tetrahedra. Its lowest layers are held at the bulk's places, and their cut bonds are capped with H. Its top was annealed with the learned potential PET-MAD-S 1.6, and r²SCAN+rVV10 then chose among several forms. For this record DFT relaxed all but the 40 held atoms of the slab's 136 (Si₃₂C₈H₃₂O₆₄), in a periodic cell of 12.86 by 12.86 Å at 99° (1.63 nm²) that is 25 Å high. The cell's sides and the held atoms' places were set beforehand, with our DFT code, another plane-wave PAW code.", "dft": "Plane-wave PAW DFT in VASP 6.6.1, with a cutoff of 500 eV, the Γ point alone, Gaussian smearing of 0.01 eV and a dipole correction. Each gas is one molecule in a box, at the same cutoff. The PAW datasets are VASP's C_GW_new, F_GW_new, H_GW, O_GW_new and Si, whose projectors are applied in real space on slabs. Structures were converged on r²SCAN+rVV10's own forces, to 0.03 eV/Å unless a doubt says otherwise, by our optimiser, in which a learned potential only chooses the next point. Each energy is then a single point from a fresh start, with its total moment held at a whole number. Where a closed shell on a slab had orbitals that polarise easily, or a narrow gap, a start with opposed moments was tried too, and a triplet if that won, if the gap was narrow or, in r²SCAN+rVV10, if one atom had filled and empty levels close together. A molecule with a small gap was tried at other total moments. Other methods began from r²SCAN+rVV10's moments, and on a slab kept an open shell's total. The lowest state is given, and that search can miss a lower one. The values in HSE06-D3(BJ), rev-vdW-DF2 and RPBE are such single points on r²SCAN+rVV10's structures, and not those methods' own minima or saddles. RPBE has no dispersion term, so can put a state that dispersion binds, as it does a large adsorbed molecule, far too high. Short launches in RPBE start each run, seed its spins, and print the charges of r²SCAN+rVV10's orbitals, which they then hold still. Their energies and forces, of which VASP can warn, aren't used. HSE06's exact exchange is on VASP's coarser grid (PRECFOCK = Fast), which by an estimate puts about 1% of such cases off by 0.02 to 0.05 eV, or over 10% of a small value.", "search": "Paths were searched with the potential PET-MAD (PET-MAD-S 1.6, learned from r²SCAN without spin), with D3(BJ) added. From 1 choice of reacting atoms it relaxed 153 poses with the bonds half made, tried to climb from 3 of them to saddles, and drove the bonds from 16 other starts, and found 18 paths, repeats included. 2 of the lowest paths were then tried in DFT. The record gives one that runs downhill from the gas if there is one, and otherwise the lowest, preferring those without side reactions. Each saddle has a negative curvature in DFT, and was followed down on both sides. A lower path, or another reaction altogether, may exist. Any barrier between the gas and the path's start wasn't searched for in DFT. Beside those counts, a second search from 24 new starts, with another learned potential, offered DFT one further path. The path that is given came from it. The lowest product was also sought by a second search, from new starts. Adsorbed forms were then sought again, by 236 relaxations on PET-MAD, this time also keeping those in which a proton passes to a base. DFT relaxed none of the new forms.", "clusters": "A value “on a cluster” is the slab's in HSE06-D3(BJ), plus the named method's less HSE06-D3(BJ)'s on CH8F2O4Si, which is cut from each structure around the reacting atoms, with H on its 3 cut bonds. A gas is its own cluster. Those runs are PySCF's, all-electron and scalar-relativistic (X2C), with density fitting and no counterpoise correction. The functionals are in x2c-TZVPPall with added diffuse functions, and the VV10 and rVV10 terms are evaluated on densities that were converged without them. CCSD(T) is on restricted Hartree–Fock orbitals in x2c-TZVPPall, with a frozen core, and without the empty natural orbitals that MP2 and HSE06 hardly fill. MP2 adds those orbitals and the step to x2c-QZVPPall with diffuse functions, without extrapolating. Whatever the cluster leaves out, such as most of a molecule's binding by dispersion, stays the hybrid's. As a test of the cut, the change from r²SCAN+rVV10 to HSE06-D3(BJ) in the barrier differs by 0.01 eV between cluster and slab, or 1% of that value. In six steps of deposition, ωB97M-V's values on a cluster lay a mean 0.07 eV (6%) from its values on the whole slab in our DFT code, mostly binding more, and 0.19 eV (25%) for one adsorption.", "zero_point_terms": "They are harmonic, from the vibrations of 13 atoms at and around the reacting bonds, with all the others held. DFT's are from central differences of 0.03 Å, which soften the turning of an X–H, so that a free H₂'s or HF's reads up to about 200i cm⁻¹. "}, "known_errors": ["Where 17 saddles from the same search were set against experiments, mostly for small molecules on silicon and metals, r²SCAN+rVV10's energy from the gas was off by 0.38 eV on average (70% of their mean size), and too low in 16. Against seven measured activation energies of eliminations from silanes, halodisilanes and germanes in the gas, r²SCAN+rVV10 with zero-point terms was off by 0.18 eV on average (8%), and missed our mark on the changes between like reactions (0.28 eV off, or about 100% of their mean size). On those molecules ωB97M-V (7%) and CCSD(T) (5%) met our marks. The highest step of one atom's removal didn't predict the measured activation energies of eight whole etches of Si and SiO₂, and missed our mark. Three of those, all by halogens or their atoms, had a stage for which no path to a stable product was found, and the other five were off by 0.8 eV on average (about 80%). These checks, and any counts of repeated searches, are from calculations in our DFT code, another code. The quickest 26 of 28 steps that were searched afresh in both codes had the same sort of outcome, though in one a search found only a part of the path. Their r²SCAN+rVV10 barriers and other energies differed by a mean 0.018 eV (under 2%), and by at most 0.05 eV but for two reaction energies (0.13 and 0.28 eV), whose searches probably found different products. The other 2 weren't compared.", "In a random 44 steps with a whole barrier, a harder search from another seed moved that by a mean 0.04 eV (3%), and lowered no highest saddle by over 0.05 eV, but in two it found only a barrier 0.3 or 0.5 eV (5 or 48%) higher. Of eight with a partial or stray path, it lowered one by 1.05 eV (75% of those barriers' mean). Of 11 with no barrier, it gave a saddle in one. ", "Energies are electronic ones, extrapolated to no smearing, with no zero-point, thermal or entropy terms and no spin–orbit coupling. They hold for this slab and coverage, and the slab's size wasn't varied for this case.", "A lower adsorbed form may still lie nearby. "], "reacting_bonds": {"mechanism_searched": "The reacting Si atom gains F, and the O atom from which it parts gains H. The proton goes by way of a second HF, which takes it and gives up one of its own.", "site_and_mechanism": "by a relay", "bonds_to_form": ["Si81–F137", "F139–H138", "O117–H140"], "bonds_to_break": ["F137–H138", "F139–H140", "Si81–O117"]}, "outcome": "Two saddles were found on the path. The step's largest rise is from the path's end to the products apart.", "values": [{"quantity": "barrier", "definition": "The energy of saddle 1 less that of the adsorbed complex. It's the path's largest rise from a minimum to a later saddle. The path itself starts 0.12 eV above the latter, and no barrier between those two was calculated.", "eV": {"r²SCAN+rVV10": 0.87, "CCSD(T) on a cluster": 1.12, "HSE06-D3(BJ)": 1.04, "rev-vdW-DF2": 0.91, "RPBE": 1.33, "ωB97M-V on a cluster": 0.98}, "agreement": "The slab's 3 methods with dispersion span 0.17 eV, or 20% of r²SCAN+rVV10's value.", "zero_point_term_to_add_eV": {"r²SCAN+rVV10": 0.01}}, {"quantity": "saddle's energy from the gas", "definition": "The energy of saddle 1 less that of the reactants apart. It's negative where the saddle lies below the gas's level.", "eV": {"r²SCAN+rVV10": -0.18, "CCSD(T) on a cluster": 0.27, "HSE06-D3(BJ)": 0.11, "rev-vdW-DF2": -0.06, "RPBE": 0.82, "ωB97M-V on a cluster": 0.09}, "agreement": "The slab's 3 methods with dispersion disagree on the sign, and span 0.29 eV, or 161% of r²SCAN+rVV10's value. RPBE, without dispersion, has the opposite sign to r²SCAN+rVV10. CCSD(T) on a cluster has the opposite sign to r²SCAN+rVV10. ωB97M-V on a cluster has the opposite sign to r²SCAN+rVV10.", "zero_point_term_to_add_eV": {"r²SCAN+rVV10": 0.16}}, {"quantity": "reverse barrier", "definition": "The energy of saddle 1 less that of the path's end. It's the largest such rise on the way back from the path's end.", "eV": {"r²SCAN+rVV10": 1.27, "CCSD(T) on a cluster": 1.54, "HSE06-D3(BJ)": 1.42, "rev-vdW-DF2": 1.27, "RPBE": 1.8, "ωB97M-V on a cluster": 1.38}, "agreement": "The slab's 3 methods with dispersion span 0.15 eV, or 12% of r²SCAN+rVV10's value.", "zero_point_term_to_add_eV": {"r²SCAN+rVV10": -0.03}}, {"quantity": "largest rise", "definition": "Each method's own largest rise from one state to a later one, between the reactants and the products, among the states that it calculated. In r²SCAN+rVV10 it's from the path's end to the products apart.", "eV": {"r²SCAN+rVV10": 1.16, "CCSD(T) on a cluster": 1.12, "HSE06-D3(BJ)": 1.06, "rev-vdW-DF2": 1.08, "RPBE": 1.33, "ωB97M-V on a cluster": 1.04}, "agreement": "The slab's 3 methods with dispersion span 0.10 eV, or 9% of r²SCAN+rVV10's value.", "zero_point_term_to_add_eV": {"r²SCAN+rVV10": -0.14}}, {"quantity": "adsorption energy", "definition": "The energy of the adsorbed complex less that of the reactants apart. It's negative where the gas binds, before it reacts. Only places near the reacting sites were searched.", "eV": {"r²SCAN+rVV10": -1.06, "CCSD(T) on a cluster": -0.84, "HSE06-D3(BJ)": -0.94, "rev-vdW-DF2": -0.97, "RPBE": -0.51, "ωB97M-V on a cluster": -0.89}, "agreement": "The slab's 3 methods with dispersion agree on the sign, and span 0.12 eV, or 11% of r²SCAN+rVV10's value. RPBE, without dispersion, has the same sign as r²SCAN+rVV10.", "zero_point_term_to_add_eV": {"r²SCAN+rVV10": 0.15}}, {"quantity": "reaction energy", "definition": "The energy of the products apart less that of the reactants apart. It's negative where the step releases energy. The surface after was relaxed from this path's end, and may not be in its lowest form.", "eV": {"r²SCAN+rVV10": -0.29, "CCSD(T) on a cluster": -0.25, "HSE06-D3(BJ)": -0.25, "rev-vdW-DF2": -0.24, "RPBE": -0.58, "ωB97M-V on a cluster": -0.25}, "agreement": "The slab's 3 methods with dispersion agree on the sign, and span 0.05 eV, or 17% of r²SCAN+rVV10's value. RPBE, without dispersion, has the same sign as r²SCAN+rVV10.", "zero_point_term_to_add_eV": {"r²SCAN+rVV10": 0.05}}, {"quantity": "reaction energy before anything leaves", "definition": "The energy of the path's end less that of the reactants apart.", "eV": {"r²SCAN+rVV10": -1.45, "CCSD(T) on a cluster": -1.26, "HSE06-D3(BJ)": -1.32, "rev-vdW-DF2": -1.32, "RPBE": -0.98, "ωB97M-V on a cluster": -1.29}, "agreement": "The slab's 3 methods with dispersion agree on the sign, and span 0.13 eV, or 9% of r²SCAN+rVV10's value. RPBE, without dispersion, has the same sign as r²SCAN+rVV10.", "zero_point_term_to_add_eV": {"r²SCAN+rVV10": 0.19}}, {"quantity": "desorption energy of what leaves", "definition": "The energy of the products apart less that of the path's end. It includes the surface's relaxation afterwards, and no barrier to it was searched for.", "eV": {"r²SCAN+rVV10": 1.16, "CCSD(T) on a cluster": 1.01, "HSE06-D3(BJ)": 1.06, "rev-vdW-DF2": 1.08, "RPBE": 0.4, "ωB97M-V on a cluster": 1.04}, "agreement": "The slab's 3 methods with dispersion agree on the sign, and span 0.10 eV, or 9% of r²SCAN+rVV10's value. RPBE, without dispersion, has the same sign as r²SCAN+rVV10.", "zero_point_term_to_add_eV": {"r²SCAN+rVV10": -0.14}}], "rate_constants": {"about": "log₁₀ of rates in s⁻¹ over one saddle at one site, by harmonic transition-state theory. Each takes its method's energies, and r²SCAN+rVV10's quantum vibrations of the atoms that the zero-point terms cover, with those under 50 cm⁻¹ raised to that. The spread is that of the methods with dispersion. It isn't the whole error, since tunnelling, other paths, anharmonic motion and the other atoms' entropy are left out. None is given where a barrier is too low for the theory, or from a molecule that the method binds by under 3kT. They haven't been checked against measurements, and aren't rates of growth or etching.", "tables": [{"of": "From the adsorbed complex over saddle 1. The molecule can desorb instead, so this doesn't rank gases by how readily they react. Another stretch of the step rises by more than this barrier, so the whole step can be slower.", "rates": [{"celsius": 25, "log10_per_second": {"r²SCAN+rVV10": -3.8, "CCSD(T) on a cluster": -7.9, "HSE06-D3(BJ)": -6.7, "rev-vdW-DF2": -4.4, "RPBE": -11.5, "ωB97M-V on a cluster": -5.6}, "spread_in_decades": 4.1}, {"celsius": 250, "log10_per_second": {"r²SCAN+rVV10": 2.3, "CCSD(T) on a cluster": 0.0, "HSE06-D3(BJ)": 0.7, "rev-vdW-DF2": 2.0, "RPBE": -2.1, "ωB97M-V on a cluster": 1.3}, "spread_in_decades": 2.3}, {"celsius": 600, "log10_per_second": {"r²SCAN+rVV10": 5.5, "CCSD(T) on a cluster": 4.1, "HSE06-D3(BJ)": 4.5, "rev-vdW-DF2": 5.3, "RPBE": 2.9, "ωB97M-V on a cluster": 4.9}, "spread_in_decades": 1.4}]}, {"of": "Backwards from the path's end over saddle 1. The molecule can desorb instead, so this doesn't rank gases by how readily they react.", "rates": [{"celsius": 25, "log10_per_second": {"r²SCAN+rVV10": -9.9, "CCSD(T) on a cluster": -14.4, "HSE06-D3(BJ)": -12.5, "rev-vdW-DF2": -9.8, "RPBE": -18.9, "ωB97M-V on a cluster": -11.8}, "spread_in_decades": 4.6}, {"celsius": 250, "log10_per_second": {"r²SCAN+rVV10": -1.1, "CCSD(T) on a cluster": -3.7, "HSE06-D3(BJ)": -2.6, "rev-vdW-DF2": -1.1, "RPBE": -6.3, "ωB97M-V on a cluster": -2.2}, "spread_in_decades": 2.6}, {"celsius": 600, "log10_per_second": {"r²SCAN+rVV10": 3.5, "CCSD(T) on a cluster": 1.9, "HSE06-D3(BJ)": 2.6, "rev-vdW-DF2": 3.5, "RPBE": 0.4, "ωB97M-V on a cluster": 2.8}, "spread_in_decades": 1.6}]}]}, "notes": ["Where two minima follow each other on the path, the saddle between them wasn't located. They can differ in conformation or in bonding.", "A separate search over sites and conformers found no product of this equation alone that lies more than 0.05 eV below this path's."], "states": {"about": "All of these are r²SCAN+rVV10's, unless a key names another method. An atom's number is its place in the cell, and a bonded neighbour is any atom within about 1.3 times the sum of the covalent radii, which at a saddle can be a mere contact. Energies count from the surface before the step, with any arriving gas far away. An imaginary wavenumber is from DFT's curvature along a direction that the optimiser's model gave, so its size is roughly a lower limit. Stiff vibrations are the harmonic ones above 1300 cm⁻¹, of the atoms around the reacting bonds alone. A slab's gap and edges are those of the whole thin slab at its k-points, surface states and underside included, so they aren't the material's own. Where a molecule has no bound empty level, its LUMO is a state of its box. The dipole is the whole cell's, and is positive where its positive end is on top. Bader's charges are from VASP's smooth valence density, in basins that critic2 found, and in tests lay up to 0.23 e from those of our DFT code (about 6% of Si's, and 10% of H's). ", "in_order": [{"state": "the surface before the step", "is": "a minimum", "lengths_Å": {"Si81–O117": 1.62}, "stiff_vibrations_per_cm": [1469, 1485, 1501, 3005, 3083, 3107], "bonded_neighbours_Å": {"Si81": "O78 1.61, O117 1.62, O85 1.62, O57 1.62", "O117": "C121 1.43, Si81 1.62"}, "bader_charges_e": {"Si81": 3.24, "O117": -1.4}, "gap_eV": {"r²SCAN+rVV10": 6.24, "HSE06-D3(BJ)": 6.95}, "band_edges_from_the_vacuum_eV": {"r²SCAN+rVV10": {"highest_filled": -6.72, "lowest_empty": -0.48}, "HSE06-D3(BJ)": {"highest_filled": -7.59, "lowest_empty": -0.64}}, "dipole_e_Å": 0.73, "angles_deg": {"Si81–O117–C121": 123}}, {"state": "the first arriving gas", "is": "a molecule of HF", "lengths_Å": {"F137–H138": 0.92}, "stiff_vibrations_per_cm": [4055], "bonded_neighbours_Å": {"F137": "H138 0.92", "H138": "F137 0.92"}, "bader_charges_e": {"F137": -0.77, "H138": 0.77}, "homo_lumo_gap_eV": {"r²SCAN+rVV10": 9.72, "HSE06-D3(BJ)": 10.73}}, {"state": "the second arriving gas", "is": "a molecule of HF", "lengths_Å": {"F139–H140": 0.92}, "stiff_vibrations_per_cm": [4055], "bonded_neighbours_Å": {"F139": "H140 0.92", "H140": "F139 0.92"}, "bader_charges_e": {"F139": -0.77, "H140": 0.77}, "homo_lumo_gap_eV": {"r²SCAN+rVV10": 9.72, "HSE06-D3(BJ)": 10.73}}, {"state": "the adsorbed complex", "is": "a minimum off the path, the lowest that was found with the gas whole, which may lie at another site", "energy_eV": -1.06, "lengths_Å": {"F139–H138": 1.59, "F137–H138": 0.95, "F139–H140": 0.99, "H140–O117": 1.47, "F139–O117": 2.45}, "stiff_vibrations_per_cm": [1469, 1478, 1485, 2794, 3039, 3128, 3139, 3516], "bonded_neighbours_Å": {"O117": "C121 1.44, Si81 1.64", "F137": "H138 0.95", "H138": "F137 0.95", "F139": "H140 0.99", "H140": "F139 0.99"}, "bader_charges_e": {"O117": -1.38, "F137": -0.82, "H138": 0.79, "F139": -0.8, "H140": 0.76, "sum over the atoms from the gas": -0.07}, "gap_eV": {"r²SCAN+rVV10": 6.16, "HSE06-D3(BJ)": 7.18}, "dipole_e_Å": 0.2}, {"state": "the path's start", "is": "a minimum", "energy_eV": -0.94, "lengths_Å": {"Si81–F137": 3.93, "F139–H138": 1.59, "O117–H140": 1.45, "F137–H138": 0.95, "F139–H140": 0.99, "Si81–O117": 1.65}}, {"state": "saddle 1", "is": "a saddle", "energy_eV": -0.18, "lengths_Å": {"Si81–F137": 2.01, "F139–H138": 1.09, "O117–H140": 1.03, "F137–H138": 1.2, "F139–H140": 1.41, "Si81–O117": 1.76}, "angles_deg": {"H138–F137–Si81": 116, "O117–Si81–F137": 80, "F137–H138–F139": 161, "H140–F139–H138": 78, "F139–H140–O117": 166, "Si81–O117–H140": 116}, "imaginary_wavenumber_per_cm": 215, "bonded_neighbours_Å": {"Si81": "O78 1.61, O85 1.62, O57 1.66, O117 1.76, F137 2.01", "O117": "H140 1.03, C121 1.48, Si81 1.76", "F137": "H138 1.20, Si81 2.01", "H138": "F139 1.09, F137 1.20", "F139": "H138 1.09", "H140": "O117 1.03"}, "bader_charges_e": {"Si81": 3.26, "O117": -1.34, "F137": -0.82, "H138": 0.74, "F139": -0.78, "H140": 0.7}, "gap_eV": {"r²SCAN+rVV10": 6.22, "HSE06-D3(BJ)": 6.97}, "dipole_e_Å": 0.63}, {"state": "intermediate 1", "is": "a minimum", "energy_eV": -0.27, "lengths_Å": {"Si81–F137": 1.74, "F139–H138": 0.97, "O117–H140": 0.98, "F137–H138": 1.5, "F139–H140": 1.87, "Si81–O117": 1.9}}, {"state": "intermediate 2", "is": "a minimum", "energy_eV": -0.68, "lengths_Å": {"Si81–F137": 1.7, "F139–H138": 0.95, "O117–H140": 1.0, "F137–H138": 1.58, "F139–H140": 3.84, "Si81–O117": 1.86}}, {"state": "saddle 2", "is": "a saddle", "energy_eV": -0.62, "lengths_Å": {"Si81–F137": 1.67, "F139–H138": 0.94, "O117–H140": 0.99, "F137–H138": 1.63, "F139–H140": 3.32, "Si81–O117": 1.99}, "angles_deg": {"H138–F137–Si81": 124, "O117–Si81–F137": 78, "F137–H138–F139": 173, "H140–F139–H138": 64, "F139–H140–O117": 71, "Si81–O117–H140": 120}, "bonded_neighbours_Å": {"Si81": "O85 1.63, O78 1.65, O57 1.66, O117 1.99, F137 1.67", "O117": "H140 0.99, C121 1.44, Si81 1.99", "F137": "Si81 1.67", "H138": "F139 0.94", "F139": "H138 0.94", "H140": "O117 0.99"}, "bader_charges_e": {"Si81": 3.27, "O117": -1.32, "F137": -0.85, "H138": 0.81, "F139": -0.83, "H140": 0.71}, "gap_eV": {"r²SCAN+rVV10": 6.13, "HSE06-D3(BJ)": 6.92}, "dipole_e_Å": 0.68}, {"state": "the path's end", "is": "a minimum", "energy_eV": -1.45, "lengths_Å": {"Si81–F137": 1.58, "F139–H138": 0.97, "O117–H140": 0.98, "F137–H138": 2.79, "F139–H140": 3.16, "Si81–O117": 4.36}, "bonded_neighbours_Å": {"Si81": "F137 1.58, O78 1.61, O57 1.61, O85 1.61", "O117": "H140 0.98, C121 1.43", "F137": "Si81 1.58", "H138": "F139 0.97", "F139": "H138 0.97", "H140": "O117 0.98"}, "bader_charges_e": {"Si81": 3.26, "O117": -1.22, "F137": -0.84, "H138": 0.78, "F139": -0.83, "H140": 0.68}, "gap_eV": {"r²SCAN+rVV10": 6.03, "HSE06-D3(BJ)": 7.13}, "dipole_e_Å": 0.18}, {"state": "the surface after the step", "is": "a minimum", "lengths_Å": {"Si81–F137": 1.58}, "bonded_neighbours_Å": {"Si81": "F137 1.58, O57 1.61, O78 1.61, O85 1.61", "F137": "Si81 1.58"}, "bader_charges_e": {"Si81": 3.26, "F137": -0.84}, "gap_eV": {"r²SCAN+rVV10": 6.21, "HSE06-D3(BJ)": 7.07}, "band_edges_from_the_vacuum_eV": {"r²SCAN+rVV10": {"highest_filled": -6.81, "lowest_empty": -0.6}, "HSE06-D3(BJ)": {"highest_filled": -7.67, "lowest_empty": -0.6}}, "dipole_e_Å": 0.59}, {"state": "the first leaving gas", "is": "a molecule of CH₄O", "lengths_Å": {"O117–H140": 0.96}, "stiff_vibrations_per_cm": [1365, 1462, 1486, 1497, 2977, 3032, 3106, 3793], "bonded_neighbours_Å": {"O117": "H140 0.96, C121 1.42", "H140": "O117 0.96"}, "bader_charges_e": {"O117": -1.16, "H140": 0.6}, "homo_lumo_gap_eV": {"r²SCAN+rVV10": 6.38, "HSE06-D3(BJ)": 7.04}}, {"state": "the second leaving gas", "is": "a molecule of HF", "lengths_Å": {"F139–H138": 0.92}, "stiff_vibrations_per_cm": [4058], "bonded_neighbours_Å": {"H138": "F139 0.92", "F139": "H138 0.92"}, "bader_charges_e": {"H138": 0.76, "F139": -0.76}, "homo_lumo_gap_eV": {"r²SCAN+rVV10": 9.72, "HSE06-D3(BJ)": 10.73}}]}, "structures": {"about": "Positions in Å of the reacting groups and the atoms that hold them, with the vacuum along +z. The minima and saddles are r²SCAN+rVV10's. The slab is periodic in its plane, so two bonded atoms may be printed a cell apart.", "the path's start": "O57 5.35 11.03 11.77; O78 3.89 13.10 12.40; Si81 5.20 12.27 12.78; O85 6.53 13.18 12.82; O117 4.99 11.73 14.33; C121 6.00 10.88 14.94; H125 5.95 9.88 14.52; H129 6.99 11.31 14.79; H133 5.78 10.85 16.01; F137 4.58 15.42 15.05; H138 4.52 14.62 15.56; F139 4.43 13.17 16.21; H140 4.59 12.60 15.41", "saddle 1": "O57 5.43 11.05 11.94; O78 3.96 13.04 12.36; Si81 5.30 12.37 12.94; O85 6.78 13.00 12.80; O117 5.08 11.40 14.40; C121 6.17 10.52 14.87; H125 6.04 9.54 14.41; H129 7.13 10.96 14.62; H133 6.04 10.46 15.95; F137 5.11 13.83 14.31; H138 4.75 13.48 15.40; F139 4.45 12.84 16.24; H140 4.72 11.90 15.22", "saddle 2": "O57 5.34 10.89 11.89; O78 4.12 13.01 12.25; Si81 5.30 12.13 13.00; O85 6.68 12.99 12.87; O117 5.98 10.71 14.20; C121 6.64 10.90 15.46; H125 7.41 10.13 15.56; H129 7.11 11.88 15.43; H133 5.92 10.85 16.28; F137 4.70 12.60 14.48; H138 3.88 11.61 15.49; F139 3.52 11.00 16.11; H140 5.77 9.76 14.01", "the path's end": "O57 5.33 11.09 11.72; O78 3.84 13.14 12.38; Si81 5.16 12.30 12.77; O85 6.46 13.25 12.84; O117 6.92 9.91 15.97; C121 7.62 11.15 15.86; H125 7.63 11.52 14.82; H129 7.10 11.88 16.48; H133 8.65 11.04 16.21; F137 4.95 11.72 14.22; H138 5.44 9.99 16.35; F139 4.53 10.03 16.69; H140 7.27 9.31 15.28"}, "run_times": ["search for the step's paths with the learned potential PET-MAD and D3(BJ) (140 atoms): 3,850 s on 16 vCPUs (AMD EPYC).", "starts for a second search with the learned potential PET-MAD and D3(BJ) (140 atoms): 553 s on 8 vCPUs (AMD EPYC).", "searches for saddles and their ends with a learned potential, and not DFT (140 atoms): 47 s on one shared H100.", "single points on a second search's paths with the learned potential PET-MAD and D3(BJ) (140 atoms): 135 s on 4 vCPUs (Intel Xeon).", "search for the lowest product with the learned potential PET-MAD and D3(BJ), 2 runs (138 to 140 atoms): 357 to 381 s each on 16 vCPUs (AMD EPYC).", "first guesses at the step's saddles with the learned potential PET-MAD and D3(BJ) (138 atoms): 239 s on 16 vCPUs (Intel Xeon).", "relaxations with a learned potential, and not DFT (132 atoms): 15 s on one shared H100.", "checks of the proposed structures with the learned potential PET-MAD and D3(BJ) (138 atoms): 84 s on 8 vCPUs (AMD EPYC).", "search for adsorbed complexes with the learned potential PET-MAD and D3(BJ), 2 runs (140 atoms): 962 to 997 s each on 16 vCPUs (AMD EPYC, Intel Xeon).", "single points of a molecule or a capped cluster in HSE06-D3(BJ), ωB97M-V, r²SCAN+rVV10, in a triple-zeta basis, in PySCF, 9 runs (2 to 16 atoms): 10 to 139 s each on 8 vCPUs (AMD EPYC, Intel Xeon).", "CCSD(T) of a molecule or a capped cluster in a triple-zeta basis, with MP2 in a quadruple-zeta one, in PySCF, 5 runs (2 to 12 atoms): 8 to 99 s each on 8 vCPUs (AMD EPYC, Intel Xeon).", "CCSD(T) of a molecule or a capped cluster in a triple-zeta basis, with MP2 in a quadruple-zeta one, in PySCF, 4 runs (16 atoms): 350 to 557 s each on 16 vCPUs (AMD EPYC, Intel Xeon)."]}